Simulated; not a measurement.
{"formula": "Sc3Mg6Ag", "space_group": "P2_1/m", "property": "relaxed structure and formation energy", "method": {"name": "r²SCAN", "program": "dft", "known_error": "On alloys and other crystals with few anions or none in our tests, it missed measured formation enthalpies by 0.05 eV per atom and volumes by 1.5% on average. Its competing phases and elements may have used any of our builds. Put on one zero, their energies agreed within 0.13 meV per atom in nine of ten, but about one magnetic run in fifty ended in another state."}, "notes": ["A learned potential took the relaxation's first steps, and DFT finished it. No distortion of lower symmetry was looked for, except any that an order of spins or orbitals brings, so the crystal may be unstable against one.", "The hull is built from a list of measured and predicted phases of these elements, in the same method. Most of those were relaxed by a learned potential and then loosely by DFT, which in a few left the potential's cell as it was.", "In our tests the cohesive energies of 22 transition metals missed by 0.4 eV per atom on average, and a compound carries its elements' errors in proportion.", "The states at the Fermi level are averaged over about 0.1 eV.", "A label such as Sc1 counts that element's sites, in the structure's order.", "The formation energy is relative to hcp Sc (ferromagnetic in r²SCAN, unlike the real metal; the moments lower that metal by about 40 meV per Sc atom), hcp Mg and fcc Ag.", "Our list of phases has no other structure of this formula, so none was compared.", "r²SCAN can give a metal moments that are too large, or that the real one lacks, and can choose the wrong order."], "values": {"formation_energy_eV_per_atom": -0.049, "energy_above_hull_meV_per_atom": 33, "cohesive_energy_eV_per_atom": 2.57, "band_gap_eV": 0.0, "states_at_fermi_level_per_eV_per_atom": 0.55, "unenhanced_sommerfeld_coefficient_mJ_per_K2_per_mol_of_atoms": 1.3, "density_g_per_cm3": 2.92, "volume_Å3_per_atom": 22.06, "magnetic_order": "ferromagnetic", "kind_of_order_is_decided_in_this_method": true, "net_moment_μB_per_formula_unit": 0.91, "dimensions_of_bonding": 3, "is_polar": false, "nearest_neighbours_Å": {"Mg–Ag": 2.85, "Mg–Mg": 2.97, "Sc–Mg": 3.01}, "neighbours": {"Sc1": "8 Mg at 3.11 to 3.25 Å and 4 Sc (2 at 3.43 and 2 at 3.44 Å)", "Sc2": "11 Mg at 3.01 to 3.52 Å and 3 Sc (2 at 3.49 and 1 at 3.60 Å)", "Sc3": "8 Mg at 3.08 to 3.20 Å and 5 Sc (2 at 3.44, 2 at 3.49 and 1 at 3.60 Å)", "Mg1": "1 Ag at 2.85 Å, 7 Mg at 3.00 to 3.55 Å and 5 Sc (1 at 3.13, 2 at 3.14 and 2 at 3.15 Å)", "Mg2 and Mg5": "3 Ag at 2.90 to 2.94 Å, 6 Mg at 3.12 to 3.49 Å and 4 Sc at 3.13 to 3.25 Å", "Mg3": "1 Ag at 2.86 Å, 6 Mg at 2.97 to 3.49 Å and 4 Sc (2 at 3.09, 1 at 3.12 and 1 at 3.24 Å)", "Mg4": "8 Mg at 2.97 to 3.13 Å and 3 Sc (2 at 3.49 and 1 at 3.52 Å)", "Mg6": "6 Mg (1 at 2.97 and 5 at 3.52 to 3.60 Å) and 7 Sc at 3.01 to 3.11 Å", "Ag": "8 Mg at 2.85 to 2.94 Å [cube]"}, "shortest_distances_of_other_pairs_Å": {"Ag–Ag": 3.55, "Sc–Ag": 3.64}, "lowest_mixture_of_other_formulas": [{"formula": "ScMg4Ag", "space_group": "Cmmm", "share_of_atoms": 0.6, "formation_energy_eV_per_atom": -0.112, "structure_is_by_analogy": true}, {"formula": "ScMg", "space_group": "Pm-3m", "share_of_atoms": 0.4, "formation_energy_eV_per_atom": -0.039, "structure_is_from": "the Materials Project"}], "energy_above_that_mixture_meV_per_atom": 33}, "structure": {"cell": {"a": 8.778, "b": 4.917, "c": 10.544, "beta": 104.16}, "sites": [["Sc", "2e", 0.0411, 0.25, 0.4002], ["Sc", "2e", 0.2462, 0.25, 0.0107], ["Sc", "2e", 0.8605, 0.25, 0.7931], ["Mg", "2e", 0.1773, 0.25, 0.7033], ["Mg", "2e", 0.3653, 0.25, 0.3218], ["Mg", "2e", 0.5487, 0.25, 0.8853], ["Mg", "2e", 0.6432, 0.25, 0.1848], ["Mg", "2e", 0.721, 0.25, 0.4903], ["Mg", "2e", 0.9395, 0.25, 0.0967], ["Ag", "2e", 0.4531, 0.25, 0.6059]], "relaxed_in": "r²SCAN", "before_relaxation": {"source": "a calculated one from the Alexandria database", "space_group": "P2_1/m", "cell": {"a": 8.756, "b": 4.942, "c": 10.599, "beta": 104.65}, "sites": [["Sc", "2e", 0.0406, 0.25, 0.3995], ["Sc", "2e", 0.2466, 0.25, 0.0091], ["Sc", "2e", 0.8625, 0.25, 0.7946], ["Mg", "2e", 0.1769, 0.25, 0.7027], ["Mg", "2e", 0.363, 0.25, 0.3175], ["Mg", "2e", 0.5495, 0.25, 0.8835], ["Mg", "2e", 0.6442, 0.25, 0.1826], ["Mg", "2e", 0.7247, 0.25, 0.4909], ["Mg", "2e", 0.9407, 0.25, 0.096], ["Ag", "2e", 0.4535, 0.25, 0.6022]]}}, "run_times": {"relaxation_and_ground_state": ["The learned potential PET-MAD, first guess at the structure, which DFT may not use (20 atoms): 11 s on 4 vCPUs (Intel Xeon).", "r²SCAN single point (20 atoms, 24 k-points, spin-polarised): 30 s on 4 vCPUs (AMD EPYC).", "r²SCAN single point, 31 runs: from 9 s (20 atoms, 100 k-points, light settings) to 3.4 min (40 atoms, 60 k-points, spin-polarised, light settings) on 16 vCPUs (AMD EPYC), summing to 31 min.", "r²SCAN relaxation (20 atoms, 96 k-points, spin-polarised, 5 steps): 50 s on 16 vCPUs (AMD EPYC).", "r²SCAN single point, 6 runs (spin-polarised, light settings): from 3.2 min (40 atoms, 60 k-points) to 36 min (80 atoms, 32 k-points) on 16 vCPUs (AMD EPYC), summing to 56 min.", "r²SCAN single point with band energies (20 atoms, 240 k-points, bands at 164 k-points, spin-polarised): 80 s on 16 vCPUs (AMD EPYC).", "Together these used 24 vCPU-hours."]}}